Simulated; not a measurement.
{"formula": "NaLaHgF6", "space_group": "P3", "property": "electric field gradients and quadrupole couplings", "method": {"name": "r²SCAN", "program": "dft", "known_error": "These runs use's own PAW data, which differ from the ground state's."}, "notes": ["The gradients are for atoms at rest. Vzz is the tensor's principal value of largest size. A coupling is the size of eQVzz/h, for the isotope's tabulated quadrupole moment Q (Stone, IAEA, INDC(NDS)-0833, 2021). A site's number counts its element's sites in the structure's order.", "Spin–orbit coupling is left out, which can move the gradients at and beside Hg. In our tests it moved some heavy elements' by next to nothing, and Bi's in Bi₂Se₃ by over half.", "We haven't compared a gradient at Hg with measurement, so the known error doesn't cover it.", "The remaining notes are on the crystal's structure and ground state.", "The gap of a halide in r²SCAN is typically 25 to 35% too narrow, by our tests.", "With spin–orbit coupling a gap in r²SCAN is usually too narrow, so it needn't be nearer the real one than the gap without."], "values": {"sites": {"Na": {"Vzz_1e21_V_per_m2": 1.27, "asymmetry": 0.0, "isotope": "23Na", "quadrupole_coupling_size_MHz": 3.19, "highest_NQR_line_MHz": 1.59}, "La": {"Vzz_1e21_V_per_m2": -2.76, "asymmetry": 0.0, "isotope": "139La", "quadrupole_coupling_size_MHz": 13.7, "highest_NQR_line_MHz": 2.94}, "Hg": {"Vzz_1e21_V_per_m2": 1.66, "asymmetry": 0.0, "Vzz_axis": "along c", "isotope": "201Hg", "quadrupole_coupling_size_MHz": 15.5, "highest_NQR_line_MHz": 7.77}, "F1": {"Vzz_1e21_V_per_m2": 3.53, "asymmetry": 0.32}, "F2": {"Vzz_1e21_V_per_m2": -2.45, "asymmetry": 0.27}}}, "structure": {"cell": {"a": 6.066, "c": 3.804}, "sites": [["Na", "1a", 0, 0, 0], ["La", "1b", "1/3", "2/3", 0.3098], ["Hg", "1c", "2/3", "1/3", 0.7931], ["F", "3d", 0.0831, 0.3924, 0.8071], ["F", "3d", 0.3747, 0.2923, 0.2965]], "relaxed_in": "r²SCAN", "starting_structure": "a guess, made by putting other elements into another crystal's structure, and relaxing or resizing it with learned potentials"}, "ground_state": {"method": "r²SCAN", "program": "dft", "energy_above_hull_meV_per_atom": 0, "magnetic_order": "none"}, "run_times": {"this_property": ["r²SCAN single point with electric field gradients (9 atoms, 288 k-points): 22 s on 4 vCPUs (Intel Xeon)."]}}